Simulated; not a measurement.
{"formula": "LaPd2Zn5", "space_group": "Immm", "property": "plasma frequency and Fermi velocity", "method": {"name": "r²SCAN", "program": "The DFT code and BoltzTraP2 26.3.1", "known_error": "In our tests on 28 metals, its plasma frequencies missed the measured ones by 13% in the median and were mostly too high, most of all in the magnets Fe and FeSn, at 1.7 and 2.6 times the measured."}, "notes": ["BoltzTraP2 interpolated the bands from 1976 irreducible k-points. The sums over the Fermi surface are at 300 K, without spin–orbit coupling. The plasma frequency is Drude's, unscreened. All electrons are taken to have one mean free path λ, which isn't calculated. Correlations that make electrons heavier are left out."], "values": {"plasma_frequency_eV": 5.24, "rms_fermi_velocity_1e5_m_per_s": 6.55, "resistivity_times_mean_free_path_1e-16_ohm_m2": 12.5, "lowest_plasma_frequency_eV": 4.13, "highest_plasma_frequency_eV": 5.9, "resistivity_times_mean_free_path_along_best_axis_1e-16_ohm_m2": 9.78, "resistivity_times_mean_free_path_along_worst_axis_1e-16_ohm_m2": 19.1}, "structure": {"cell": {"a": 4.023, "b": 7.317, "c": 9.718}, "sites": [["La", "2a", 0, 0, 0], ["Pd", "4j", 0.5, 0, 0.2444], ["Zn", "2d", 0.5, 0, 0.5], ["Zn", "8l", 0, 0.1807, 0.3558]], "relaxed_in": "r²SCAN", "starting_structure": "a calculated one from the Alexandria database"}, "ground_state": {"method": "r²SCAN", "program": "dft", "energy_above_hull_meV_per_atom": 72, "magnetic_order": "none"}, "notes_on_the_results": {"notes": ["The plasma frequency is 5.90 eV along a, 5.54 along c and 4.13 along b, with a root mean square of 5.24. On their own k-mesh, these sums have 0.44 states per eV and atom at the Fermi level.", "The resistivity times λ is 9.78 × 10⁻¹⁶ Ω m² along a, 11.7 along c and 19.1 along b, with a harmonic mean of 12.5."]}, "run_times": {"this_property": ["r²SCAN single point with band energies (8 atoms, 320 k-points, bands at 98 k-points): 30 s on 4 vCPUs (AMD EPYC).", "r²SCAN single point with band energies, 6 runs (8 atoms, 320 k-points): from 10 s (bands at 244 k-points) to 30 s (bands at 1,976 k-points) on 16 vCPUs (AMD EPYC), summing to 1.7 min.", "BoltzTraP2, band interpolation and Boltzmann transport, 4 runs (8 atoms, 6 bands): from 10 s (98 irreducible k-points) to 34 s (1,976 irreducible k-points) on 4 vCPUs (AMD EPYC), summing to 73 s.", "Together these used 35 vCPU-minutes."]}}